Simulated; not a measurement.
{"material": "HfO2 with Si on 3.12% of the cation sites and uncompensated vacancies on 3.12% of the O sites, stress-free", "wanted": "its permittivity, stiffness and piezoelectric constants", "series": ["HfO2 with 1 Si on cation sites and n uncompensated anion vacancies, in a cell of 32 formula units, stress-free: the number n changes", "Fluorite oxides with 1 Si on cation sites and 2 uncompensated anion vacancies, in a cell of 32 formula units, stress-free: the host changes", "HfO2 with 1 X on cation sites and 2 uncompensated anion vacancies, in a cell of 32 formula units, stress-free: the element X changes", "HfO2 with n Si on cation sites and 2 uncompensated anion vacancies, in a cell of 32 formula units, stress-free: the number n changes"], "method": "Plane-wave PAW DFT in our DFT code, at 0 K, in a neutral periodic cell of 32 formula units, Hf31SiO62, with a smooth cutoff centred at 570 eV (510 in HSE06). Structures were searched with the learned potential PET-MAD, and relaxed on the forces of r²SCAN+rVV10. The cations are in one fixed quasi-random arrangement. Vacancies and guest anions are on the lowest sites that a search of each stress-free phase found. The search for the tetragonal phase leans against forms in which Hf and Zr lose their eighth bond, so such a form can lie lower. The cell's edges are relaxed and its angles held, but for the monoclinic one. Values in r²SCAN, PBEsol, LDA and HSE06 are each relaxed again in that functional, on its own lattice. Gaps are between the last filled and the first empty level on four k-points that include Γ, after a search for lower electronic states. Optical permittivities and Born charges are by perturbation theory, on k-points that our DFT code refines. The ions' harmonic response, the stiffness and the Berry phases are by finite differences on the k-point (¼, ¼, ¼), and in HSE06 on those four points.", "definitions": "Permittivities are relative and at fixed strain, stiffnesses are at fixed field, and piezoelectric constants are the proper ones. All are those of one domain, with no part from moving walls, hopping defects or a change of phase. Axes 1, 2 and 3 are x, y and z, which lie along or near each cell's a, b and c. In the polar phase a is the long axis, and c points along the polarisation as counted from the fluorite structure. The tetragonal phase has a cell like the fluorite's, and its fourfold axis is that of its largest shift, which is usually a. d33f is along c, with the plane across it clamped. A mean is a third of the trace. The effective polar frequency is that at which one vibration with all the Born charges' strength would give the ions' part of the permittivity. The shifts are means along axis 3, for a field or a strain along it, and linearity is tested only there. Coordinations are Hoppe's effective ones.", "known_errors": ["Mean errors of r²SCAN+rVV10 against measurements at room temperature, with marks that were set beforehand: monoclinic and polar fluorites' static permittivity, 17% on 4 values (mark 25%); bulk yttria-stabilised zirconia's static permittivity, 21% on 4 values (mark 20%) and 44% on 1 change with doping, which misses; doped tetragonal and cubic films' static permittivity, 41% on 6 values (mark 25%), which misses; yttria-stabilised zirconia's optical permittivity, 9% on 1 value (mark 10%).", "For HfO2 and its alloys alone, the sizes were off by these amounts: static permittivity −31 to +145% (8 values).", "For ZrO2 and its alloys alone, the sizes were off by these amounts: static permittivity −11 to +27% (6 values); optical permittivity +9% (1 value).", "Laboratories differ by up to about half on these permittivities. Stiffnesses, piezoelectric constants, strained films and uncompensated vacancies weren't checked against measurements.", "Against denser k-meshes, in one or two doped cells, the semilocal permittivities, stiffnesses and e33 moved by 0.2% at most, and the shears' e by under 2%, but the one k-point splits tetragonal HfO2's two equal principal values by up to 6%.", "In 16 polar cells VASP, along our DFT code's patterns of shifts, differed on average by 2.9% in the ions' part of ε33, 3.7% in e33 and 0.6% in C33.", "In 3 doped hafnias, the standard deviation between two or three quasi-random arrangements was 0 to 2% in the monoclinic phase's mean static permittivity, 1 to 5% in the polar one's, 18 to 39% in the tetragonal one's and 7 to 43% in e33.", "In 5 doped zirconias, the standard deviation between two or three quasi-random arrangements was 0 to 1% in the monoclinic phase's mean static permittivity, 1 to 10% in the polar one's, 2 to 7% in the tetragonal one's and 3 to 32% in e33."], "doubts": ["Some of these results are doubtful; see the notes after them."], "phases": {"polar orthorhombic (Pca2₁)": {"mean_static_permittivity": {"r²SCAN+rVV10": 21.5, "r²SCAN": 22.3, "PBEsol": 22.7, "LDA": 21.7, "HSE06": 21.5}, "static_permittivity_11_22_33": {"r²SCAN+rVV10": [19.2, 23.3, 21.9], "r²SCAN": [19.7, 24.6, 22.5], "PBEsol": [20.3, 25.0, 22.9], "LDA": [19.5, 23.7, 21.8], "HSE06": [19.0, 23.8, 21.8]}, "mean_optical_permittivity": {"r²SCAN+rVV10": 5.06, "r²SCAN": 5.03, "PBEsol": 5.57, "LDA": 5.65, "HSE06": 4.69}, "e33_C_per_m2": {"r²SCAN+rVV10": -1.59, "r²SCAN": -1.45, "PBEsol": -1.55, "LDA": -1.7, "HSE06": -1.44}, "e31_C_per_m2": {"r²SCAN+rVV10": -1.4, "r²SCAN": -1.59, "PBEsol": -1.36, "LDA": -1.14, "HSE06": -1.62}, "e32_C_per_m2": {"r²SCAN+rVV10": -1.24, "r²SCAN": -1.17, "PBEsol": -1.22, "LDA": -1.23, "HSE06": -1.1}, "e15_C_per_m2": {"r²SCAN+rVV10": -0.2, "r²SCAN": -0.25, "PBEsol": -0.19, "LDA": -0.12, "HSE06": -0.27}, "e24_C_per_m2": {"r²SCAN+rVV10": 0.76, "r²SCAN": 0.84, "PBEsol": 0.77, "LDA": 0.79, "HSE06": 0.81}, "d33_pm_per_V": {"r²SCAN+rVV10": -3.1, "r²SCAN": -2.6, "PBEsol": -3.1, "LDA": -3.7, "HSE06": -2.6}, "d31_pm_per_V": {"r²SCAN+rVV10": -2.3, "r²SCAN": -3.3, "PBEsol": -2.2, "LDA": -1.1, "HSE06": -3.6}, "d32_pm_per_V": {"r²SCAN+rVV10": -1.2, "r²SCAN": -1.0, "PBEsol": -1.3, "LDA": -1.4, "HSE06": -0.7}, "d15_pm_per_V": {"r²SCAN+rVV10": -2.1, "r²SCAN": -2.9, "PBEsol": -2.2, "LDA": -1.3, "HSE06": -3.2}, "d24_pm_per_V": {"r²SCAN+rVV10": 8.2, "r²SCAN": 9.6, "PBEsol": 8.8, "LDA": 8.4, "HSE06": 9.4}, "d33f_pm_per_V": {"r²SCAN+rVV10": -4.21, "r²SCAN": -3.81, "PBEsol": -4.29, "LDA": -4.59, "HSE06": -3.73}, "C11_C22_C33_GPa": {"r²SCAN+rVV10": [384, 399, 379], "r²SCAN": [361, 392, 381], "PBEsol": [368, 382, 361], "LDA": [404, 400, 371], "HSE06": [352, 394, 386]}, "C23_C13_C12_GPa": {"r²SCAN+rVV10": [133, 114, 150], "r²SCAN": [130, 105, 138], "PBEsol": [130, 114, 148], "LDA": [139, 130, 166], "HSE06": [129, 99, 132]}, "C44_C55_C66_GPa": {"r²SCAN+rVV10": [95, 92, 129], "r²SCAN": [91, 86, 120], "PBEsol": [89, 86, 123], "LDA": [94, 94, 134], "HSE06": [93, 83, 117]}, "Hill_bulk_and_shear_moduli_GPa": {"r²SCAN+rVV10": [217, 112], "r²SCAN": [208, 108], "PBEsol": [210, 106], "LDA": [226, 112], "HSE06": [204, 108]}, "gap_eV": {"r²SCAN+rVV10": 1.49, "r²SCAN": 1.5, "PBEsol": 1.17, "LDA": 1.1, "HSE06": 2.09}, "lattice_constants_A": {"r²SCAN+rVV10": [5.229, 4.997, 5.005], "r²SCAN": [5.245, 5.009, 5.021], "PBEsol": [5.226, 4.997, 5.004], "LDA": [5.179, 4.957, 4.958], "HSE06": [5.244, 5.012, 5.025]}, "what_explains_them_in_r²SCAN+rVV10": {"volume_per_cation_site_A3": 32.69, "density_g_per_cm3": 10.402, "by_element": {"Si": {"coordination": 5.4, "bond_A": 1.81, "bader_charge_e": 3.3, "mean_born_charge_e": 4.37, "shift_against_O_pm_per_MV_per_cm": 0.39, "shift_against_O_pm_per_percent_of_strain": -0.05}, "Hf": {"coordination": 6.5, "bond_A": 2.126, "bader_charge_e": 2.65, "mean_born_charge_e": 5.1, "shift_against_O_pm_per_MV_per_cm": 0.7, "shift_against_O_pm_per_percent_of_strain": -1.15}, "O": {"coordination": 3.3, "bond_A": 2.106, "bader_charge_e": -1.38, "mean_born_charge_e": -2.62}}, "largest_shear_stress_that_the_held_shape_leaves_GPa": 1.3, "anions'_mean_polar_shift_A": 0.284, "vacancies'_and_guest_anions'_sites": [{"what": "anion vacancy", "bonded_sites": ["Hf", "Hf", "Hf", "Hf"], "nearest_dopant_A": 4.6, "nearest_vacancy_A": 2.6}, {"what": "anion vacancy", "bonded_sites": ["Hf", "Hf", "Hf", "Si"], "nearest_dopant_A": 2.2, "nearest_vacancy_A": 2.6}], "effective_polar_frequency_per_cm": 313, "ions'_part_of_the_permittivity_33": {"linear": 17.0, "between fields of ±1 MV/cm": 17.0}, "with_the_ions_clamped": {"e33_C_per_m2": 0.59, "C33_GPa": 445}, "ions'_part_of_e33_C_per_m2": {"linear": -2.18, "between strains of ±0.5%": -2.18}}}, "tetragonal (P4₂/nmc)": {"mean_static_permittivity": {"r²SCAN+rVV10": 74.1, "r²SCAN": 34.0, "PBEsol": 66.7, "LDA": 40.9, "HSE06": 27.8}, "static_permittivity's_principal_values": {"r²SCAN+rVV10": [19.7, 82.5, 120.0], "r²SCAN": [18.7, 39.8, 43.5], "PBEsol": [21.1, 81.2, 97.8], "LDA": [21.6, 49.3, 51.8], "HSE06": [18.4, 31.2, 33.8]}, "mean_optical_permittivity": {"r²SCAN+rVV10": 5.03, "r²SCAN": 4.97, "PBEsol": 5.51, "LDA": 5.57, "HSE06": 4.65}, "gap_eV": {"r²SCAN+rVV10": 1.79, "r²SCAN": 1.83, "PBEsol": 1.45, "LDA": 1.36, "HSE06": 2.51}, "lattice_constants_A": {"r²SCAN+rVV10": [5.151, 5.036, 5.034], "r²SCAN": [5.184, 5.053, 5.049], "PBEsol": [5.139, 5.035, 5.033], "LDA": [5.066, 4.995, 4.994], "HSE06": [5.189, 5.069, 5.051]}, "share_of_Hf_and_Zr_with_eight_bonds_of_those_that_vacancies_allow": {"r²SCAN+rVV10": 0.99, "r²SCAN": 0.47, "PBEsol": 0.99, "LDA": 0.99, "HSE06": 0.39}, "no_value": {"r²SCAN+rVV10": "It's unstable against some strain, so nothing that rests on its stiffness is given."}, "what_explains_them_in_r²SCAN+rVV10": {"volume_per_cation_site_A3": 32.65, "density_g_per_cm3": 10.416, "by_element": {"Si": {"coordination": 4.0, "bond_A": 1.671, "bader_charge_e": 3.3, "mean_born_charge_e": 3.71, "shift_against_O_pm_per_MV_per_cm": 1.87}, "Hf": {"coordination": 6.4, "bond_A": 2.134, "bader_charge_e": 2.66, "mean_born_charge_e": 5.17, "shift_against_O_pm_per_MV_per_cm": 3.78}, "O": {"coordination": 3.2, "bond_A": 2.102, "bader_charge_e": -1.38, "mean_born_charge_e": -2.65}}, "largest_shear_stress_that_the_held_shape_leaves_GPa": 0.5, "anions'_mean_tetragonal_shift_along_a_b_c_A": [0.27, 0.07, 0.06], "vacancies'_and_guest_anions'_sites": [{"what": "anion vacancy", "bonded_sites": ["Hf", "Hf", "Hf", "Hf"], "nearest_dopant_A": 4.1, "nearest_vacancy_A": 6.0}, {"what": "anion vacancy", "bonded_sites": ["Hf", "Hf", "Hf", "Hf"], "nearest_dopant_A": 4.1, "nearest_vacancy_A": 6.0}], "effective_polar_frequency_per_cm": 152, "ions'_part_of_the_permittivity_33": {"linear": 96.5, "between fields of ±1 MV/cm": 88.5}}}, "monoclinic (P2₁/c)": {"mean_static_permittivity": {"r²SCAN+rVV10": 18.1, "r²SCAN": 18.5, "PBEsol": 19.0, "LDA": 18.2, "HSE06": 17.8}, "static_permittivity's_principal_values": {"r²SCAN+rVV10": [14.4, 18.0, 21.8], "r²SCAN": [14.8, 18.3, 22.4], "PBEsol": [15.2, 18.9, 23.0], "LDA": [14.5, 18.1, 22.0], "HSE06": [14.5, 17.5, 21.4]}, "mean_optical_permittivity": {"r²SCAN+rVV10": 4.88, "r²SCAN": 4.85, "PBEsol": 5.3, "LDA": 5.35, "HSE06": 4.53}, "Hill_bulk_and_shear_moduli_GPa": {"r²SCAN+rVV10": [197, 96]}, "gap_eV": {"r²SCAN+rVV10": 1.64, "r²SCAN": 1.64, "PBEsol": 1.39, "LDA": 1.34, "HSE06": 2.18}, "lattice_constants_A": {"r²SCAN+rVV10": [5.28, 5.107, 5.152], "r²SCAN": [5.31, 5.129, 5.152], "PBEsol": [5.284, 5.109, 5.149], "LDA": [5.23, 5.06, 5.115], "HSE06": [5.314, 5.14, 5.146]}, "what_explains_them_in_r²SCAN+rVV10": {"angles_deg": [90.0, 90.0, 99.6], "volume_per_cation_site_A3": 34.25, "density_g_per_cm3": 9.929, "by_element": {"Si": {"coordination": 2.0, "bond_A": 1.748, "bader_charge_e": 0.91, "mean_born_charge_e": 1.92, "shift_against_O_pm_per_MV_per_cm": 0.26}, "Hf": {"coordination": 6.6, "bond_A": 2.12, "bader_charge_e": 2.7, "mean_born_charge_e": 5.17, "shift_against_O_pm_per_MV_per_cm": 0.5}, "O": {"coordination": 3.4, "bond_A": 2.113, "bader_charge_e": -1.37, "mean_born_charge_e": -2.61}}, "largest_shear_stress_that_the_held_shape_leaves_GPa": 1.0, "vacancies'_and_guest_anions'_sites": [{"what": "anion vacancy", "bonded_sites": ["Hf", "Hf", "Hf", "Si"], "nearest_dopant_A": 2.1, "nearest_vacancy_A": 3.0}, {"what": "anion vacancy", "bonded_sites": ["Hf", "Hf", "Si"], "nearest_dopant_A": 2.1, "nearest_vacancy_A": 3.0}], "effective_polar_frequency_per_cm": 344, "ions'_part_of_the_permittivity_33": {"linear": 13.2, "between fields of ±1 MV/cm": 13.2}}}}, "changes": {"from": "HfO2 with Si on 3.12% of the cation sites, stress-free", "the polar phase's mean static permittivity": {"r²SCAN+rVV10": -0.8, "r²SCAN": -0.5, "PBEsol": -0.7, "LDA": -0.2, "HSE06": -0.4, "methods_agree_on_the_sign": "too close to tell"}, "the polar phase's e33, in C/m²": {"r²SCAN+rVV10": -0.08, "r²SCAN": 0.01, "PBEsol": -0.08, "LDA": -0.14, "HSE06": 0.08, "methods_agree_on_the_sign": "no"}, "the polar phase's d33 with its plane clamped, in pm/V": {"r²SCAN+rVV10": -0.47, "r²SCAN": -0.14, "PBEsol": -0.49, "LDA": -0.72, "HSE06": 0.06, "methods_agree_on_the_sign": "no"}, "the tetragonal phase's mean static permittivity": {"r²SCAN+rVV10": 6.3, "r²SCAN": 9.2, "PBEsol": -2.9, "LDA": -3.2, "HSE06": 1.7, "methods_agree_on_the_sign": "no", "note": "In at least one method the other case's tetragonal cell is far from its pure phase and is stable only as it's held."}, "the monoclinic phase's mean static permittivity": {"r²SCAN+rVV10": 0.8, "r²SCAN": 1.1, "PBEsol": 0.5, "LDA": 0.5, "HSE06": 1.0, "methods_agree_on_the_sign": "yes"}}, "r²SCAN+rVV10_structure_of_the_polar_phase": {"cell_A": [[10.458, 0.0, 0.0], [0.0, 9.993, 0.0], [0.0, 0.0, 10.01]], "fractional_positions": {"Si": "0.9695 0.0090 0.9877", "Hf": "0.9828 0.9888 0.5035; 0.0151 0.7675 0.7656; 0.0271 0.7617 0.2453; 0.9839 0.4916 0.0007; 0.9875 0.4970 0.4967; 0.0152 0.2588 0.7487; 0.0164 0.2537 0.2485; 0.7631 0.9912 0.7536; 0.7778 0.9930 0.2426; 0.7287 0.7504 0.9894; 0.7332 0.7607 0.4979; 0.7671 0.4902 0.7451; 0.7682 0.4921 0.2528; 0.7332 0.2610 0.9983; 0.7370 0.2577 0.4982; 0.4880 0.9879 0.0060; 0.4847 0.9902 0.4986; 0.5110 0.7580 0.7483; 0.5160 0.7600 0.2481; 0.4806 0.4874 0.0015; 0.4837 0.4913 0.4991; 0.5144 0.2591 0.7482; 0.5181 0.2573 0.2513; 0.2675 0.9941 0.7567; 0.2698 0.9828 0.2488; 0.2366 0.7615 0.0113; 0.2303 0.7585 0.5061; 0.2631 0.4941 0.7513; 0.2655 0.4882 0.2520; 0.2319 0.2496 0.9994; 0.2330 0.2558 0.4986", "O": "0.8645 0.8655 0.8882; 0.8803 0.8535 0.6305; 0.8690 0.8536 0.3704; 0.9386 0.8998 0.1230; 0.9283 0.5960 0.8245; 0.8148 0.5885 0.5641; 0.9370 0.5890 0.3152; 0.8185 0.5963 0.0740; 0.8664 0.3570 0.8729; 0.8851 0.3574 0.6231; 0.8688 0.3551 0.3740; 0.8826 0.3539 0.1226; 0.9382 0.0874 0.8313; 0.8187 0.0908 0.5769; 0.9326 0.0940 0.3299; 0.8224 0.0872 0.0533; 0.6127 0.8936 0.8717; 0.6317 0.8968 0.6241; 0.6194 0.8973 0.3717; 0.6472 0.8888 0.1212; 0.6817 0.6610 0.8124; 0.5645 0.6628 0.5666; 0.6834 0.6609 0.3176; 0.5596 0.6632 0.0622; 0.6156 0.3961 0.8739; 0.6336 0.3943 0.6233; 0.6185 0.3937 0.3752; 0.6326 0.3984 0.1244; 0.6846 0.1635 0.8159; 0.5662 0.1614 0.5644; 0.6903 0.1603 0.3129; 0.5693 0.1597 0.0696; 0.3649 0.8561 0.8837; 0.3799 0.8557 0.6273; 0.3695 0.8482 0.3720; 0.4318 0.5883 0.8197; 0.3170 0.5909 0.5713; 0.4349 0.5862 0.3157; 0.3154 0.5889 0.0739; 0.3632 0.3542 0.8767; 0.3820 0.3559 0.6256; 0.3676 0.3538 0.3760; 0.3819 0.3481 0.1253; 0.4347 0.0898 0.8194; 0.3161 0.0874 0.5701; 0.4369 0.0873 0.3176; 0.3141 0.0778 0.0647; 0.1009 0.9092 0.9102; 0.1297 0.8987 0.6375; 0.1208 0.8988 0.3751; 0.1813 0.6688 0.8186; 0.0634 0.6653 0.5768; 0.1812 0.6507 0.3343; 0.0686 0.6607 0.0695; 0.1140 0.3964 0.8737; 0.1337 0.3956 0.6233; 0.1160 0.3900 0.3731; 0.1322 0.3857 0.1218; 0.1849 0.1650 0.8143; 0.0658 0.1593 0.5695; 0.1854 0.1597 0.3128; 0.0603 0.1356 0.0615"}}, "notes_on_the_results": {"doubts": ["In r²SCAN and HSE06 the tetragonal cell has distorted with the cell's own period, and only 39 to 47% of the Hf and Zr that could have eight bonds keep them. That can halve its permittivity. The other methods are in a less distorted form.", "In r²SCAN+rVV10 the tetragonal cell would deform if it were wholly free, so its permittivity is only that of a held cell. The other methods weren't tested for that.", "The methods disagree widely on the tetragonal phase's mean static permittivity: from 27.8 to 74.1.", "The tetragonal phase's atoms moved further after its cell was relaxed, which leaves a stress of 1.0 GPa in r²SCAN."]}, "run_times": ["one phase's search with PET-MAD, and its r²SCAN+rVV10 relaxations in our DFT code, 3 runs (96 atoms): 312 to 405 s each on 4 vCPUs (AMD EPYC).", "one phase's search with PET-MAD, and its r²SCAN+rVV10 relaxations in our DFT code, 3 runs (96 atoms): 170 to 562 s each on 8 vCPUs (AMD EPYC).", "r²SCAN+rVV10 single points in our DFT code with a vacancy on each distinct site, and relaxations with steps from PET-MAD, 6 runs (94 to 95 atoms): 1,628 to 3,335 s each on 8 vCPUs (AMD EPYC).", "r²SCAN+rVV10 relaxations and responses to fields and strains, for 3 phases, in our DFT code (94 atoms): 271 s on one H100.", "the phases relaxed again in r²SCAN, in our DFT code, with steps from PET-MAD (94 atoms): 437 s on 8 vCPUs (AMD EPYC).", "r²SCAN relaxations and responses to fields and strains, for 3 phases, in our DFT code (94 atoms): 130 s on one H200.", "the phases relaxed again in PBEsol, in our DFT code, with steps from PET-MAD (94 atoms): 394 s on 8 vCPUs (AMD EPYC).", "PBEsol relaxations and responses to fields and strains, for 3 phases, in our DFT code (94 atoms): 132 s on one H200.", "the phases relaxed again in LDA, in our DFT code, with steps from PET-MAD (94 atoms): 252 s on 8 vCPUs (AMD EPYC).", "LDA relaxations and responses to fields and strains, for 3 phases, in our DFT code (94 atoms): 100 s on one H200.", "HSE06 relaxations and responses to fields and strains, for 3 phases, in our DFT code (94 atoms): 561 s on one H200."]}